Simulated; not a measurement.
{"formula": "CaSbF5", "space_group": "C2/c", "property": "orbital make-up of the electronic states", "method": {"name": "r²SCAN, with Löwdin's projections of the states", "program": "our DFT code", "known_error": "In our tests on 61 crystals, our DFT code and VASP agreed within 0.05 eV on a centre and 1 point on a share nine times in ten, but another choice of orbitals often changes a share by 10 to 60% of itself, and typically moves a centre by 0.1 eV, or by 0.3 for an early metal's d and 0.7 for a metal's p."}, "notes": ["Our DFT code projects the states on free atoms' orbitals, made orthogonal by Löwdin's method, and our own script averages over energy, so counts and shares are approximate.", "A shell's centre is the mean energy of the middle 80% of its filled states, over all its element's atoms, and its marks are the means around their 10% and 90% points. Its count includes its share of the bonds, so a formally empty shell has one too.", "What a shell has below the lowest energy that is counted, as in the 2s bands of N, O and F, is left out, so its count can be short.", "Energies are from the valence-band top, and states are counted down to −12 eV, or −17 for Sb 5s. A shell may have gaps between its marks, so its centre is a mean and needn't be a level. Weight in a distant band can pull a mark far out, and the centre too.", "The shares of the highest filled and the lowest empty state are means over any states that are degenerate with them. Those within 0.3 eV can differ, since a flatter band nearby can outweigh that state.", "The rest of the states lies in shells that aren't named, such as most elements' outer s, or in no orbital, as between the atoms. Most metals' empty p shells aren't projected on, so their neighbours' counts and shares take in part of that weight.", "The empty d shell of Ca is projected on for the shares, and not for the counts.", "The d shell of Ca is wide enough to take in part of the neighbours' states, so its weight in the filled states can be too high.", "These states are calculated without spin–orbit coupling, which would split Sb 5p.", "The remaining notes are on the crystal's structure and ground state.", "The gap of a halide in r²SCAN is typically 25 to 35% too narrow, by our tests."], "structure": {"cell": {"a": 9.031, "b": 7.194, "c": 8.347, "beta": 112.05}, "sites": [["Ca", "4a", 0, 0, 0], ["Sb", "4e", 0, 0.4989, 0.25], ["F", "4e", 0, 0.0827, 0.25], ["F", "8f", 0.0348, 0.3127, 0.5942], ["F", "8f", 0.2348, 0.4404, 0.8953]], "relaxed_in": "r²SCAN", "starting_structure": "a calculated one from the Alexandria database"}, "values": {"filled_shells": {"Sb 5s": {"electrons_per_atom": 1.7, "centre_eV": -4.84, "lower_mark_eV": -8.2, "upper_mark_eV": -0.1}, "Sb 5p": {"electrons_per_atom": 1.1, "centre_eV": -3.77, "lower_mark_eV": -5.1, "upper_mark_eV": -0.3}, "F 2p": {"electrons_per_atom": 5.7, "centre_eV": -2.9, "lower_mark_eV": -5.0, "upper_mark_eV": -1.3}}, "shares_within_0.3_eV_of_the_valence_band_top_percent": {"F 2p": 56, "Sb 5s": 30, "Sb 5p": 10, "Ca 3d": 2, "the rest": 3}, "shares_within_0.3_eV_of_the_conduction_band_bottom_percent": {"Sb 5p": 72, "F 2p": 14, "Ca 3d": 3, "the rest": 11}, "shares_of_the_highest_filled_state_percent": {"F 2p": 57, "Sb 5s": 29, "Sb 5p": 12, "the rest": 2}, "shares_of_the_lowest_empty_state_percent": {"Sb 5p": 69, "F 2p": 13, "Ca 3d": 6, "the rest": 12}}, "ground_state": {"method": "r²SCAN", "program": "our DFT code", "energy_above_hull_meV_per_atom": 80, "magnetic_order": "none"}, "notes_on_the_results": {"notes": ["The remaining notes are on the crystal's structure and ground state.", "Another structure of this formula, one from the Materials Project in space group Cmcm, lies 69 meV per atom below the crystal."]}, "run_times": {"this_property": ["Our DFT code, r²SCAN single point with density of states, 2 runs (14 atoms, 100 k-points, 700-point k-mesh for the density of states): 14 to 35 s each on 16 vCPUs.", "Of these, the runs added for the analysis of the shells (methods run: r²SCAN) used 3.7 vCPU-minutes.", "Of these, the runs added for the analysis of the band edges (methods run: r²SCAN) used 9.3 vCPU-minutes.", "A calculation may also rest on runs that weren't added for it."]}}